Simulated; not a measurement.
{"what": "The passage of one Nb atom through monolayer h-BN with a four-atom hole (one N and its three neighbours) whose 6 rim atoms each carry one H.", "series": ["Metals through monolayer h-BN with a four-atom hole (one N and its three neighbours) whose 6 rim atoms each carry one H (the metal changes)", "Nb through openings in monolayer h-BN (the opening changes)"], "method": "Plane-wave PAW DFT in our DFT code, with a smooth cutoff about 510 eV, Gaussian smearing of 0.01 eV, a dipole correction and a search for lower electronic states at each minimum and top. Structures, and every value that names no other method, are from r²SCAN+rVV10 on Γ alone, at its own lattice constant. The values of HSE06+rVV10, rev-vdW-DF2, RPBE are single points at those structures, and not their own minima or saddles. HSE06's rVV10 has our DFT code's own fitted damping. RPBE has no dispersion. The periodic cell is neutral, with one guest, and the sheet free-standing, with no substrate, metal film or field. Energies are static, with no zero-point or thermal terms, and with collinear spin and no spin–orbit coupling.", "search": "The learned potential PET-MAD-S 1.6 proposed the structures: it dropped the atom on up to ten spots of each face (or of one, where they're alike) and put it at 16 random places in the sheet, all within 3.1 Å of the defect's middle, and relaxed 3 ways through, of which 1 had its minima relaxed in DFT. The minima and tops given here were then relaxed in r²SCAN+rVV10, with every atom free and the cell fixed, the tops by a climbing elastic band. The atom was also dropped into the widest channel in r²SCAN+rVV10 itself. The path is the lowest over all those hops, which may be joined through copies by symmetry. Hops that looked far lower than the highest weren't climbed. No path was tried on which the atom stays behind in place of one of the sheet's, so a lower route may exist.", "lab_check": "The barriers are unchecked, as we found no measured one for a metal's passage through a known opening. Against related measurements, mostly on supported sheets or bulk crystals, r²SCAN+rVV10 missed two of our marks. Taking a top under the free atom's energy plus 0.3 eV as passable, it gave 4 of 5 reported outcomes (3 of them inferred with DFT's help), but not the only one that was blocked, Au at bilayer silica. For K on graphene it gave a binding 46% (0.46 eV) stronger, and a height just over 7% lower, than those on graphite, against marks of 25% and 7%. It met our marks on 6 bond lengths in graphene's holes (1.2% off on average; 4 are EXAFS fits of N-doped carbon powders) and on adatoms' sites and magnetism (5 of 6 right, but not Co's site).", "known_errors": "The search can miss a lower path or minimum. A second one, with other random starts and twice the effort, moved 5 of 58 random cases' barriers by over 0.1 eV: one down by 0.4 eV (53%), and four up by 8 to 14%. Another learned potential led DFT to a barrier over 0.1 eV lower in 2 of 27 (by 4 to 5%), and to such a deeper minimum in 1 of 28 (by 7% of its binding). Cells about twice as large moved 10 barriers by 0.05 eV on average (1.5% of their mean, but 45% of the smallest), and their binding energies by up to 7%, though the cases that depend most on the k-mesh weren't among them. In 4 cases VASP, on the same structures, differed by up to 0.02 eV in the barrier (at most 8%) and up to 0.13 eV in the binding energy (29% of that one).", "definitions": "A minimum counts if the guest has pulled none of the sheet's atoms from its place and lies within 3.9 Å of the defect's axis, or else only where no other was found. A landing is the lowest such one that an atom dropped from that side relaxed into, which can lie within the sheet, or at which the proposed paths stopped at over 0.5 Å from the middle on that side, if the way from there has the same top. A barrier is the path's top over that landing, so it leaves out the energy to get away again afterwards. The binding energy is the free atom's and the empty sheet's, less that of the deepest minimum that counts, which needn't lie on the path. A height is over the sheet's middle plane, as that lies about the atom. The solid metal is bcc Nb.", "empty_sheet": {"cell": "B33N35H6", "unstrained_lattice_constant_A": 2.499, "faces_are_alike": true, "widest_straight_channel_radius_to_the_nuclei_A": 1.78, "buckling_A": 1.79, "cell_moment_muB": {"r²SCAN+rVV10": 0.0, "HSE06+rVV10": 0.0, "rev-vdW-DF2": 0.0, "RPBE": 0.0}, "highest_filled_and_lowest_empty_level_from_the_upper_vacuum_eV": {"r²SCAN+rVV10": [-5.99, -0.99], "HSE06+rVV10": [-6.55, -1.15]}, "about": "This is the lowest form that was found from starts near the plain cut. One whose atoms have hopped to other sites could be lower.", "largest_move_as_the_opening_relaxed_A": 1.51}, "free_atom_moment_muB": {"r²SCAN+rVV10": 5.0, "HSE06+rVV10": 5.0, "rev-vdW-DF2": 5.0, "RPBE": 5.0}, "outcome": "A trap lies on the path, out of which the atom has to climb about 3.7 eV in r²SCAN+rVV10, more than the barrier from above. In r²SCAN+rVV10 the cell's moment is 5 μB at the upper landing and 3 at the top, so the barrier assumes that the spin changes freely on the way.", "energies": {"barrier_from_above_eV": {"r²SCAN+rVV10": 0.93, "HSE06+rVV10": 0.94, "rev-vdW-DF2": 0.7, "RPBE": 0.93}, "binding_energy_eV": {"r²SCAN+rVV10": 0.96, "HSE06+rVV10": 0.93, "rev-vdW-DF2": 1.05, "RPBE": 0.45}, "top_over_the_free_atom_eV": {"r²SCAN+rVV10": -0.04, "HSE06+rVV10": 0.01, "rev-vdW-DF2": -0.35, "RPBE": 0.47}, "deepest_minimum_over_the_solid_metal_eV": {"r²SCAN+rVV10": 5.8}, "top_over_the_solid_metal_eV": {"r²SCAN+rVV10": 6.73}, "deepest_minimum_over_an_adatom_on_the_perfect_sheet_eV": {"r²SCAN+rVV10": -0.04, "HSE06+rVV10": -0.01, "rev-vdW-DF2": -0.02, "RPBE": 0.01}, "top_over_an_adatom_on_the_perfect_sheet_eV": {"r²SCAN+rVV10": 0.89, "HSE06+rVV10": 0.93, "rev-vdW-DF2": 0.68, "RPBE": 0.94}}, "agreement": {"barrier_from_above": "The 4 functionals span 0.24 eV (26% of r²SCAN+rVV10's value), and agree on the sign.", "binding_energy": "The 4 functionals span 0.60 eV (63% of r²SCAN+rVV10's value), and agree on the sign.", "top_over_the_free_atom": "The 4 functionals span 0.82 eV, and differ in sign."}, "landing_from_above": {"height_A": 2.31, "nearest_neighbours_A": {"N": [2.36], "B": [2.61]}, "guest_hirshfeld_moment_muB": 4.25, "guest_bader_charge_e": 0.2, "largest_move_of_a_sheet_atom_A": 0.33, "cell_moment_muB": {"r²SCAN+rVV10": 5.0, "HSE06+rVV10": 5.0, "rev-vdW-DF2": 5.0, "RPBE": 5.0}, "highest_filled_and_lowest_empty_level_from_the_upper_vacuum_eV": {"r²SCAN+rVV10": [-3.62, -2.19], "HSE06+rVV10": [-4.12, -1.85]}}, "top_of_the_path": {"height_A": 1.87, "nearest_neighbours_A": {"H": [1.9], "N": [2.25, 2.33]}, "guest_hirshfeld_moment_muB": 2.67, "guest_bader_charge_e": 0.45, "largest_move_of_a_sheet_atom_A": 0.89, "cell_moment_muB": {"r²SCAN+rVV10": 3.0, "HSE06+rVV10": 3.0, "rev-vdW-DF2": 3.0, "RPBE": 3.0}, "highest_filled_and_lowest_empty_level_from_the_upper_vacuum_eV": {"r²SCAN+rVV10": [-3.45, -2.52], "HSE06+rVV10": [-3.51, -2.22]}, "energy_of_bending_the_sheet_alone_eV": 1.13}, "lower_minimum_with_an_atom_of_the_sheet_out_of_its_place": {"under_the_deepest_that_counts_eV": 2.79, "height_A": -0.0, "from_the_axis_A": 0.78, "nearest_neighbours_A": {"H": [1.79, 1.79], "N": [1.99, 1.99]}, "sheet_bonds_opened": ["H–N from 1.01 to 3.06 Å", "H–N from 1.01 to 3.06 Å"]}, "path": {"about": "From above to below, in r²SCAN+rVV10. Energies count from the landing from above, and the images' include the smearing's entropy.", "steps": [{"minimum_eV": 0.0, "height_A": 2.31, "nearest_neighbours_A": {"N": [2.36], "B": [2.61]}}, {"hop": "climbed", "top_eV": 0.51, "images_height_A": [2.31, 2.28, 2.25, 2.18, 2.26, 2.58, 2.66, 2.58, 2.56], "images_eV": [0.0, 0.02, 0.06, 0.21, 0.51, 0.33, 0.2, 0.07, 0.05], "images_cell_moment_muB": [5.0, 5.0, 5.0, 5.0, 5.0, 5.0, 5.0, 5.0, 5.0]}, {"minimum_eV": 0.05, "height_A": 2.56, "nearest_neighbours_A": {"N": [2.33], "B": [2.7]}}, {"hop": "climbed", "top_eV": 0.93, "images_height_A": [2.56, 2.63, 2.21, 1.87, 1.59, 1.77, 0.84, 0.12, -0.0], "images_eV": [0.05, 0.28, 0.28, 0.93, -1.31, -1.64, -1.26, -2.82, -2.79], "images_cell_moment_muB": [5.0, 5.0, 5.0, 3.0, 3.0, 3.0, 3.0, 1.0, 1.0], "its_dips_relaxed": [{"minimum_eV": -1.64, "height_A": 1.78, "nearest_neighbours_A": {"H": [1.81], "N": [2.07, 2.28]}}]}, {"minimum_eV": -2.79, "height_A": -0.0, "nearest_neighbours_A": {"H": [1.79, 1.79], "N": [1.99, 1.99]}}, {"hop": "a copy of another by symmetry", "top_eV": 0.93, "images_height_A": [0.0, -0.12, -0.84, -1.77, -1.59, -1.87, -2.21, -2.63, -2.56], "images_eV": [-2.79, -2.82, -1.26, -1.64, -1.31, 0.93, 0.28, 0.28, 0.05], "images_cell_moment_muB": [1.0, 1.0, 3.0, 3.0, 3.0, 3.0, 5.0, 5.0, 5.0], "its_dips_relaxed": [{"minimum_eV": -1.64, "height_A": -1.78, "nearest_neighbours_A": {"H": [1.81], "N": [2.07, 2.28]}}]}, {"minimum_eV": 0.05, "height_A": -2.56, "nearest_neighbours_A": {"N": [2.33], "B": [2.7]}}, {"hop": "a copy of another by symmetry", "top_eV": 0.51, "images_height_A": [-2.56, -2.58, -2.66, -2.58, -2.26, -2.18, -2.25, -2.28, -2.31], "images_eV": [0.05, 0.07, 0.2, 0.33, 0.51, 0.21, 0.06, 0.02, 0.0], "images_cell_moment_muB": [5.0, 5.0, 5.0, 5.0, 5.0, 5.0, 5.0, 5.0, 5.0]}, {"minimum_eV": 0.0, "height_A": -2.31, "nearest_neighbours_A": {"N": [2.36], "B": [2.61]}}], "crosses_this_far_from_the_axis_A": 0.8, "higher_paths_tops_eV": [1.02]}, "structures": {"about": "Cartesian positions in Å, from r²SCAN+rVV10, of the guest and of 24 of the sheet's atoms about its way.", "cell": [[14.996, 0.0, 0.0], [-7.498, 12.987, 0.0], [0.0, 0.0, 14.0]], "empty": ["B -2.49 2.89 -0.25", "N -1.26 2.27 -0.64", "N -2.49 4.33 -0.12", "N 1.32 -2.20 0.01", "N 2.57 -0.04 -0.01", "B 0.00 2.96 -0.64", "N 1.26 2.33 -0.90", "N 0.00 4.36 -0.31", "B 2.54 -1.47 0.00", "B 3.76 0.72 -0.18", "B 2.51 2.92 -0.52", "N -3.78 -2.18 0.30", "B -3.75 0.71 0.24", "N -2.59 -0.04 0.63", "N -3.72 2.15 -0.01", "B -1.27 -3.64 0.52", "B -2.57 -1.48 0.64", "N -1.39 -2.25 0.89", "H -0.58 -1.79 1.28", "H -1.76 0.47 0.88", "H -1.28 1.29 -0.89", "H 1.27 1.40 -1.28", "H 1.71 0.46 0.17", "H 0.46 -1.71 -0.17"], "landing_from_above": ["Nb -0.52 2.36 1.91", "B -2.49 2.89 -0.05", "N -1.21 2.22 -0.34", "N -2.49 4.33 -0.08", "N 1.32 -2.18 0.15", "N 2.57 -0.02 0.09", "B 0.04 2.94 -0.57", "N 1.27 2.31 -0.92", "N 0.01 4.37 -0.37", "B 2.54 -1.45 0.09", "B 3.76 0.73 -0.16", "B 2.52 2.92 -0.56", "N -3.78 -2.19 0.25", "B -3.77 0.70 0.33", "N -2.64 -0.07 0.76", "N -3.72 2.15 0.13", "B -1.28 -3.64 0.53", "B -2.60 -1.50 0.68", "N -1.42 -2.28 0.97", "H -0.65 -1.82 1.42", "H -1.84 0.40 1.19", "H -1.26 1.24 -0.58", "H 1.27 1.33 -1.17", "H 1.74 0.47 0.38", "H 0.46 -1.67 0.05"], "top_of_the_path": ["Nb -1.06 1.38 1.48", "B -2.51 2.92 -0.30", "N -1.25 2.27 -0.67", "N -2.50 4.34 -0.15", "N 1.31 -2.19 0.02", "N 2.55 -0.04 -0.02", "B 0.03 2.98 -0.66", "N 1.27 2.36 -0.97", "N 0.00 4.37 -0.28", "B 2.53 -1.46 0.00", "B 3.75 0.73 -0.18", "B 2.52 2.93 -0.53", "N -3.80 -2.19 0.39", "B -3.73 0.71 0.15", "N -2.53 -0.04 0.53", "N -3.73 2.14 -0.13", "B -1.28 -3.64 0.57", "B -2.58 -1.49 0.66", "N -1.40 -2.25 0.94", "H -0.59 -1.74 1.25", "H -1.42 0.06 0.16", "H -1.29 1.40 -1.18", "H 1.27 1.39 -1.25", "H 1.68 0.42 0.22", "H 0.47 -1.65 -0.11"]}, "run_times": ["relaxation with r²SCAN+rVV10 in our DFT code (2 atoms): 4 s on 8 vCPUs (AMD EPYC).", "starting structures, relaxed by the learned potential PET-MAD-S 1.6 (74 atoms): 88 s on 4 vCPUs (AMD EPYC).", "r²SCAN+rVV10 relaxations in our DFT code, with searches for lower electronic states, 25 runs (74 to 75 atoms): 35 to 736 s each on 16 vCPUs (AMD EPYC, AMD EPYC 9755, Intel Xeon).", "a search for resting places and paths, by the learned potential PET-MAD-S 1.6 (75 atoms): 3,290 s on 8 vCPUs (AMD EPYC).", "r²SCAN+rVV10 climbing elastic band in our DFT code, with a search for lower electronic states at its top, 3 runs (75 atoms): 1,224 to 3,513 s each on 16 vCPUs (AMD EPYC, Intel Xeon).", "single points in our DFT code, with searches for lower electronic states, by r²SCAN+rVV10, rev-vdW-DF2, RPBE, 4 runs (1 to 75 atoms): 43 to 268 s each on 16 vCPUs (AMD EPYC, AMD EPYC 9755).", "HSE06+rVV10 single point in our DFT code, started from r²SCAN+rVV10's, with searches for lower electronic states, 2 runs (75 atoms): 27 to 35 s each on one H100.", "single points in our DFT code, with searches for lower electronic states, by r²SCAN+rVV10 (74 atoms): 29 s on 16 vCPUs (AMD EPYC).", "HSE06+rVV10 single point in our DFT code, started from r²SCAN+rVV10's, with searches for lower electronic states, 2 runs (1 to 74 atoms): 24 to 27 s each on one H200.", "r²SCAN+rVV10 relaxation of the solid metal in our DFT code (1 atoms): 13 s on 8 vCPUs (AMD EPYC)."]}